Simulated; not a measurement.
{"formula": "GaP", "space_group": "F-43m", "property": "a dopant's or impurity's charge states, levels and formation energy", "of": {"defect": "W on Ga's site"}, "series": ["Guests on Ga's site in GaP (F-43m)", "W on Ga's site in different crystals"], "results": {"r²SCAN": {"method": {"name": "r²SCAN supercell at one k-point, searched from several starting structures in PBEsol, corrected for its size, and set against HSE06's band edges, with the energies of the states that are stable or nearly so from a larger supercell of 128 atoms", "program": "VASP 6.6.1 for the supercells and the alignment of the band edges, and our DFT code for the host's permittivities, gap in HSE06 and competing phases, with our own scripts for the search, the relaxations and the size correction", "known_error": "As it's run here, against 33 measured levels of 4d and 5d metals on a site (21 in Si or Ge), this method was 0.18 eV off on average, or 14% of the gap (35% at worst), and mostly too high, where guessing mid-gap is 26% off. Any that it didn't find in the gap (5) count as at its edge. That passed our mark. The tests of the method as it's run here weren't blind: the calculation, and our rules for which values count, were refined after results on those cases had been seen, though nothing was fitted to them. Formation energies were checked only for 8 interstitial 3d metals in Si, and were 0.43 eV (16%) from measured ones on average, and mostly too low.", "formation_energies": "They are VASP's, all lowered by 0.07 eV, which is our DFT code's difference from it on single points at a charge of 0, each with its own elements. That is because VASP's PAW files here are lighter."}, "values": {"host_band_gap_in_HSE06_eV": 2.26, "stable_charges": [1, 0, -1], "transition_levels": [{"charges": "+1/0", "above_valence_band_eV": 1.03, "below_conduction_band_eV": 1.23}, {"charges": "0/-1", "above_valence_band_eV": 1.46, "below_conduction_band_eV": 0.8}], "formation_energy_with_fermi_level_at_valence_band_top_eV": {"+3": 2.55, "+2": 2.01, "+1": 1.78, "0": 2.82, "-1": 4.27, "-2": 6.7, "-3": 9.45}, "formation_energy_with_fermi_level_in_mid_gap_eV": 2.82, "growth_for_these_energies": {"favours_the_defect": "most", "chemical_potentials_from_elements_at_0_K_eV": {"W": -0.43, "Ga": -0.64}, "in_equilibrium_with": ["solid WP (structure by analogy)"]}, "unpaired_electrons": {"+1": 2, "0": 1, "-1": 0}}, "bader_charges": {"method": "Bader's partition of r²SCAN's density in our DFT code, on VASP's structures and spins, in units of e. They are usually much smaller than formal charges.", "by_the_cell's_charge": {"+1": {"guest": 1.16, "atom_that_it_replaces": 0.92, "nearest_neighbours": [{"element": "P", "count": 4, "mean_charge": -0.9, "in_the_perfect_crystal": -0.92}]}, "0": {"guest": 1.02, "atom_that_it_replaces": 0.92, "nearest_neighbours": [{"element": "P", "count": 4, "mean_charge": -0.91, "in_the_perfect_crystal": -0.92}]}, "−1": {"guest": 0.89, "atom_that_it_replaces": 0.92, "nearest_neighbours": [{"element": "P", "count": 4, "mean_charge": -0.91, "in_the_perfect_crystal": -0.92}]}}}, "second_code": {"method": "Our DFT code repeated the stable states in r²SCAN as single points on VASP's structures and spins, with its own PAW files and its own energies of the elements. It then searched each for a lower electronic state, with the spin free and the atoms held. The structures, the band edges, any change in a larger supercell and any hydrogen-like estimate are taken from the first calculation, so those aren't checked.", "levels_above_valence_band": {"(+1/0)": {"VASP_eV": 1.03, "dft_eV": 1.04, "difference_as_percent_of_the_gap": 0.4}, "(0/−1)": {"VASP_eV": 1.46, "dft_eV": 1.46, "difference_as_percent_of_the_gap": 0.2}}, "formation_energy_from_the_elements_in_mid_gap": {"VASP_eV": 3.09, "dft_eV": 3.02, "difference_as_percent": -2.2}, "search_by_charge": {"+1": "It found no state more than 0.05 eV lower.", "0": "It found no state more than 0.05 eV lower.", "−1": "It found no state more than 0.05 eV lower."}}, "g0w0": {"method": "Our DFT code ran G₀W₀ from r²SCAN, without spin–orbit coupling, on the host's own cell, with a k-mesh of 4×4×4, and on the defect's closed shells, with the supercell's 54 sites and one k-point. A closed shell's quasiparticle gives the level with the atoms held, and our own code corrects that for the cell's size, taking its charge as a point. VASP's energy of the relaxation that follows is added where an electron leaves, and subtracted where one arrives. A level that takes several electrons at once is the mean of its steps. These levels weren't converged in the cell's size or checked against measurements, and a d or f level can depend strongly on the functional from which G₀W₀ starts.", "host's_gap_eV": 2.4, "levels": {"(0/−1)": {"r²SCAN's_level_as_percent_of_HSE06's_gap": 64, "G₀W₀'s_level_above_its_valence_band_eV": 1.64, "as_percent_of_its_gap": 68, "steps": [{"from_charge": -1, "to_charge": 0, "G₀W₀'s_level_with_the_atoms_held_eV": 1.57, "r²SCAN's_relaxation_energy_eV": 0.08, "change_in_a_larger_supercell_eV": -0.01}]}}}}, "HSE06": {"method": {"name": "HSE06 supercell at one k-point, with the atoms relaxed from where r²SCAN left them after a search in PBEsol, and corrected for its size, with r²SCAN's changes of energy in a larger supercell of 128 atoms", "program": "Our DFT code, after the semilocal runs in VASP 6.6.1, with our own scripts for the search, the relaxations and the size correction", "known_error": "As it's run here, against 33 measured levels of 4d and 5d metals on a site (21 in Si or Ge), this method was 0.12 eV off on average, or 10% of the gap (32% at worst), and mostly too high, where guessing mid-gap is 26% off. Any that it didn't find in the gap (6) count as at its edge. That passed our mark. The tests of the method as it's run here weren't blind: the calculation, and our rules for which values count, were refined after results on those cases had been seen, though nothing was fitted to them."}, "values": {"host_band_gap_eV": 2.26, "stable_charges": [1, 0, -1], "transition_levels": [{"charges": "+1/0", "above_valence_band_eV": 1.03, "below_conduction_band_eV": 1.23}, {"charges": "0/-1", "above_valence_band_eV": 1.52, "below_conduction_band_eV": 0.74}], "capture_of_a_carrier": {"charge_before": 1, "captures": "electron", "zero_phonon_line_eV": 1.23, "relaxation_energy_eV": 0.09, "mean_phonon_energy_meV": null, "huang_rhys_factor": null, "classical_barrier_to_nonradiative_capture_eV": null, "emission_peak_if_radiative_eV": 1.14, "emission_width_at_300_K_eV": 0.16}}}, "DD-RSH-CAM": {"method": {"name": "DD-RSH-CAM supercell at one k-point, with the atoms relaxed from where r²SCAN left them after a search in PBEsol, and corrected for its size, with r²SCAN's changes of energy in a larger supercell of 128 atoms", "program": "Our DFT code, after the semilocal runs in VASP 6.6.1, with our own scripts for the search, the relaxations and the size correction", "known_error": "As it's run here, against 31 measured levels of 4d and 5d metals on a site (21 in Si or Ge), this method was 0.17 eV off on average, or 13% of the gap (32% at worst), and mostly too high, where guessing mid-gap is 25% off. Any that it didn't find in the gap (6) count as at its edge. That passed our mark. It gave no value for 2 more. The tests of the method as it's run here weren't blind: the calculation, and our rules for which values count, were refined after results on those cases had been seen, though nothing was fitted to them."}, "values": {"host_band_gap_eV": 2.31, "stable_charges": [1, 0, -1], "transition_levels": [{"charges": "+1/0", "above_valence_band_eV": 1.13, "below_conduction_band_eV": 1.18}, {"charges": "0/-1", "above_valence_band_eV": 1.59, "below_conduction_band_eV": 0.72}], "capture_of_a_carrier": {"charge_before": 1, "captures": "electron", "zero_phonon_line_eV": 1.18, "relaxation_energy_eV": 0.12, "mean_phonon_energy_meV": null, "huang_rhys_factor": null, "classical_barrier_to_nonradiative_capture_eV": null, "emission_peak_if_radiative_eV": 1.06, "emission_width_at_300_K_eV": 0.18}}}}, "formation_energy_from_the_elements_in_mid_gap": {"about": "The guest comes from its element at 0 K, and any atom that it replaces returns to its own, so no compound limits their chemical potentials. The Fermi level is in the middle of HSE06's gap, and each method has its own lowest charge there. The elements have r²SCAN's structures and magnetic orders in each method, but for weak moments and moves worth under 0.05 eV, and any change that r²SCAN found in a larger supercell is added in each. Unless it's noted otherwise, the r²SCAN and rev-vdW-DF2 values are VASP's, shifted by our DFT code's difference from it on single points in r²SCAN. The HSE06 value comes from the same code and supercells as its levels, with no dispersion forces. The rev-vdW-DF2 value comes from single points in VASP on r²SCAN's structures and spins, at each charge within 0.5 eV of the lowest in r²SCAN. HSE06's and rev-vdW-DF2's formation energies haven't been checked against measurements. HSE06's value rests on elemental W, and a hybrid is poorly suited to a metal with partly filled d bands.", "r²SCAN": {"program": "VASP, shifted towards our DFT code", "charge": 0, "energy_eV": 3.02}, "HSE06": {"program": "our DFT code", "charge": 0, "energy_eV": 3.23, "by_charge_with_fermi_level_at_valence_band_top_eV": {"+1": 2.2, "0": 3.23, "−1": 4.75}}, "rev-vdW-DF2": {"program": "VASP, shifted towards our DFT code", "charge": 0, "energy_eV": 3.04}, "agreement": {"on_the_sign": "they agree", "spread_eV": 0.21, "spread_as_percent_of_the_mean_size": 7}}, "explaining_quantities": {"about": "These are for the first supercell, and the charges that came out stable, except those whose energy is only an estimate. Each functional relaxes from the last one's structure, and stops once it's predicted to gain under 8 meV more (16 in r²SCAN, after its first step), so distances may be a few hundredths of an Å off its own minimum, or still the last one's. One k-point can split bonds that should be equal, by as much as 6% for a soft centre in a narrow gap, and so a splitting of that size doesn't show a real distortion. A guest's move off its site may be false too. Orbitals are Kohn–Sham ones at the supercell's one k-point, which misses the band edges, and count from that functional's own valence-band top with no correction for the cell's charge, so they aren't transition levels. The nearest atoms needn't all be bonded.", "host_band_edges_on_r²SCAN's_structure_with_the_mean_potentials_aligned": {"r²SCAN": {"valence_band_top_eV": 0.0, "conduction_band_bottom_eV": 1.85}, "HSE06": {"valence_band_top_eV": -0.25, "conduction_band_bottom_eV": 2.01}}, "host_static_permittivity_in_r²SCAN_principal_values": [11.4, 11.4, 11.4], "r²SCAN": {"moments_and_shares": "within VASP's atomic spheres", "nearest_atoms_of_the_replaced_atom_Å": {"P": [2.36, 2.36, 2.36, 2.36]}, "by_charge": {"+1": {"nearest_atoms_Å": {"P": [2.37, 2.37, 2.38, 2.38]}, "guest_off_its_site_Å": 0.05, "largest_move_of_a_host_atom_Å": 0.05, "the_cell's_moment_μB": 2, "moment_on_the_guest_μB": 1.48, "highest_filled_orbital": {"eV": -0.19, "percent_on_the_guest": 48}, "lowest_empty_orbital": {"eV": 1.05, "percent_on_the_guest": 71}}, "0": {"nearest_atoms_Å": {"P": [2.35, 2.35, 2.36, 2.37]}, "guest_off_its_site_Å": 0.02, "largest_move_of_a_host_atom_Å": 0.03, "the_cell's_moment_μB": 1, "moment_on_the_guest_μB": 0.74, "highest_filled_orbital": {"eV": 0.87, "percent_on_the_guest": 71}, "lowest_empty_orbital": {"eV": 1.22, "percent_on_the_guest": 69}}, "-1": {"nearest_atoms_Å": {"P": [2.32, 2.32, 2.35, 2.35]}, "guest_off_its_site_Å": 0.01, "largest_move_of_a_host_atom_Å": 0.05, "the_cell's_moment_μB": 0, "highest_filled_orbital": {"eV": 1.03, "percent_on_the_guest": 70}, "lowest_empty_orbital": {"eV": 1.85, "percent_on_the_guest": 47}}}}, "HSE06": {"moments_and_shares": "Hirshfeld's and Voronoi's, in our DFT code", "nearest_atoms_of_the_replaced_atom_Å": {"P": [2.36, 2.36, 2.36, 2.36]}, "by_charge": {"+1": {"nearest_atoms_Å": {"P": [2.35, 2.35, 2.36, 2.36]}, "guest_off_its_site_Å": 0.06, "largest_move_of_a_host_atom_Å": 0.05, "the_cell's_moment_μB": 2, "moment_on_the_guest_μB": 1.41, "highest_filled_orbital": {"eV": -0.29, "percent_on_the_guest": 25}, "lowest_empty_orbital": {"eV": 1.54, "percent_on_the_guest": 46}}, "0": {"nearest_atoms_Å": {"P": [2.33, 2.33, 2.35, 2.35]}, "guest_off_its_site_Å": 0.01, "largest_move_of_a_host_atom_Å": 0.03, "the_cell's_moment_μB": 1, "moment_on_the_guest_μB": 0.69, "highest_filled_orbital": {"eV": 0.74, "percent_on_the_guest": 47}, "lowest_empty_orbital": {"eV": 1.76, "percent_on_the_guest": 43}}, "-1": {"nearest_atoms_Å": {"P": [2.31, 2.31, 2.34, 2.34]}, "guest_off_its_site_Å": 0.02, "largest_move_of_a_host_atom_Å": 0.07, "the_cell's_moment_μB": 0, "highest_filled_orbital": {"eV": 0.99, "percent_on_the_guest": 46}, "lowest_empty_orbital": {"eV": 2.31, "percent_on_the_guest": 26}}}}, "DD-RSH-CAM": {"moments_and_shares": "Hirshfeld's and Voronoi's, in our DFT code", "nearest_atoms_of_the_replaced_atom_Å": {"P": [2.36, 2.36, 2.36, 2.36]}, "by_charge": {"+1": {"nearest_atoms_Å": {"P": [2.36, 2.36, 2.36, 2.36]}, "guest_off_its_site_Å": 0.07, "largest_move_of_a_host_atom_Å": 0.05, "the_cell's_moment_μB": 2, "moment_on_the_guest_μB": 1.46, "highest_filled_orbital": {"eV": -0.31, "percent_on_the_guest": 12}, "lowest_empty_orbital": {"eV": 1.74, "percent_on_the_guest": 45}}, "0": {"nearest_atoms_Å": {"P": [2.33, 2.33, 2.35, 2.35]}, "guest_off_its_site_Å": 0.03, "largest_move_of_a_host_atom_Å": 0.03, "the_cell's_moment_μB": 1, "moment_on_the_guest_μB": 0.72, "highest_filled_orbital": {"eV": 0.79, "percent_on_the_guest": 48}, "lowest_empty_orbital": {"eV": 1.92, "percent_on_the_guest": 42}}, "-1": {"nearest_atoms_Å": {"P": [2.3, 2.3, 2.33, 2.34]}, "guest_off_its_site_Å": 0.02, "largest_move_of_a_host_atom_Å": 0.07, "the_cell's_moment_μB": 0, "highest_filled_orbital": {"eV": 0.97, "percent_on_the_guest": 46}, "lowest_empty_orbital": {"eV": 2.41, "percent_on_the_guest": 24}}}}}, "structure": {"host": {"relaxed_in": "r²SCAN", "relaxed_by": "our DFT code", "cell": {"a": 5.452}, "sites": [["Ga", "4a", 0, 0, 0], ["P", "4c", 0.25, 0.25, 0.25]], "starting_structure": "a measured one from the Crystallography Open Database"}, "defect_in_r²SCAN": {"supercell_vectors_Å": [[-8.178, 0.0, 8.178], [0.0, 8.178, 8.178], [-8.178, 8.178, 0.0]], "the_16_nearest_atoms_from_the_guest_by_charge_Å": {"+1": [["P", 1.38, -1.33, -1.39], ["P", -1.4, -1.33, 1.38], ["P", 1.35, 1.42, 1.34], ["P", -1.35, 1.41, -1.35], ["Ga", 0.02, -2.7, 2.75], ["Ga", 2.75, -2.7, 0.03], ["Ga", -0.03, -2.7, -2.76], ["Ga", -2.76, -2.7, -0.04], ["Ga", 2.74, 0.04, 2.74], ["Ga", -2.75, 0.04, -2.75], ["Ga", -2.76, 0.09, 2.75], ["Ga", 2.75, 0.09, -2.76], ["Ga", -0.04, 2.8, 2.74], ["Ga", 2.74, 2.8, -0.04], ["Ga", 0.02, 2.8, -2.75], ["Ga", -2.75, 2.8, 0.03]], "0": [["P", 1.36, -1.35, -1.35], ["P", -1.37, -1.35, 1.35], ["P", 1.34, 1.38, 1.36], ["P", -1.35, 1.38, -1.37], ["Ga", 0.02, -2.72, 2.73], ["Ga", -0.02, -2.72, -2.73], ["Ga", 2.74, -2.72, 0.0], ["Ga", -2.74, -2.72, -0.01], ["Ga", 2.73, 0.02, 2.73], ["Ga", 2.73, 0.02, -2.73], ["Ga", -2.74, 0.02, 2.73], ["Ga", -2.74, 0.02, -2.74], ["Ga", 2.73, 2.75, -0.01], ["Ga", -2.73, 2.75, 0.01], ["Ga", -0.02, 2.76, 2.74], ["Ga", 0.02, 2.76, -2.74]], "-1": [["P", -1.32, -1.36, 1.33], ["P", 1.33, -1.36, -1.32], ["P", 1.36, 1.35, 1.36], ["P", -1.36, 1.36, -1.36], ["Ga", -2.71, -0.03, 2.71], ["Ga", 2.71, -0.03, -2.71], ["Ga", -2.71, -2.73, 0.01], ["Ga", 0.01, -2.73, -2.71], ["Ga", 2.72, -2.73, -0.01], ["Ga", 0.01, 2.72, 2.73], ["Ga", -0.01, -2.73, 2.72], ["Ga", -2.73, 2.72, -0.01], ["Ga", 2.73, 0.0, 2.73], ["Ga", 2.73, 2.72, 0.01], ["Ga", -2.73, 0.0, -2.73], ["Ga", 0.0, 2.73, -2.73]]}}}, "notes": {"on all the methods": ["Charges from +3 to −3 were calculated, in a supercell of 54 atoms whose images lie 11.6 Å apart. There, at one mean-value k-point, away from Γ, VASP relaxed 47 defect structures with PBEsol, and then, with r²SCAN, the best at each charge that the defect held. A relaxation stops, often at its first step in the second functional, once it is predicted to gain under 4 meV more in the first or 8 meV in the second (16 after its first step), and that gain is counted. One that runs out of steps may have up to 50 meV left. The size correction (after Kumagai and Oba) uses a static permittivity of 11.4. Of the structures in PBEsol, 20 began from random distortions, at charges of +2, +1, 0, −1 and −2. Where PBEsol left other forms near the best there, the lowest few were relaxed in r²SCAN too. That stage found no clearly lower state that is counted.", "Only the nearest neighbours are listed, so longer bonds may be left out.", "Every value leaves out spin–orbit coupling, which in r²SCAN narrows the host's gap by 0.03 eV (1%). It is strong in the 5d shell of W, so any level or spin that involves that shell is less sure.", "The host was relaxed with its symmetry kept. On a coarser k-mesh that both codes took, VASP's gap with the supercell's PAW files differs from our DFT code's in HSE06 by +0.000 eV (+0.0%), and in DD-RSH-CAM by +0.011 eV (+0.5%).", "DD-RSH-CAM's share of exact exchange comes from the electronic permittivity in r²SCAN, and wasn't made self-consistent. Fitted to the screening in the random-phase approximation on r²SCAN's bands, its inverse range is 1.25 Å⁻¹.", "The search can still miss a lower structure. In 91 settled defects of a random sample, twelve further random starting structures at each charge that they held lowered the least energy at some Fermi level by over 0.1 eV in 11, in r²SCAN's first supercell. The median of those falls was 0.4 eV (17% of the gap), and the largest 1.9 eV. Counting unstable charges too, 27 of 424 states fell by over 0.1 eV. This record's values include no such further random structures.", "To scale any error here, 0.1 eV is 4.4% of this crystal's gap in HSE06. The tests and other runs of ours that the methods' notes cite mostly used earlier builds of the programs."], "on r²SCAN": ["Aligned by the mean electrostatic potential, HSE06's valence-band top lies 0.25 eV below r²SCAN's, and its conduction-band bottom 0.16 eV above r²SCAN's, whose gap is 1.85 eV with the supercell's settings. Unless it is said below, a deep level stays put while those edges move, so its depth changes by that edge's shift.", "With r²SCAN, VASP also relaxed the states that are stable or nearly so in a larger supercell, of 128 atoms whose images lie 15.4 Å apart, and corrected them likewise. That changed their energies by +0.01 eV at +2, +0.03 eV at +1, +0.03 eV at 0, +0.02 eV at −1 and +0.11 eV at −2. The results include those changes, while the structures and the relaxation that follows a capture are the first cell's. Any other charge takes the change of the nearest one that was repeated. Counting from the valence-band top, the first cell alone gave (+1/0) at 1.03 eV; (0/−1) at 1.47 eV.", "At a charge of +1, with two unpaired electrons and 79% of the atoms' spin on one W, it has 4 P at 2.37 Å, where Ga had 4 P at 2.36 Å. At a charge of 0, with one unpaired electron and 78% of the atoms' spin on one W, it has 4 P at 2.36 Å, where Ga had 4 P at 2.36 Å. At a charge of −1, it has 4 P at 2.32 to 2.35 Å, where Ga had 4 P at 2.36 Å.", "Of that relaxation, 0.04 eV is the correction for the cell's size, mostly for the ions' polarisation beyond it. The motion and its forces are only those within the cell. By the forces that set off that motion, the phonons' mean energy is 32 meV, and so the Huang–Rhys factor is 4.6. That makes the band 0.16 eV wide at half its height in the cold, and 0.22 eV at 300 K. The two states' parabolas cross 2.0 eV up, which is the classical barrier to capture without light. Any error in HSE06's gap passes into these energies. Stiff modes rule the phonons' mean energy, so the Huang–Rhys factor is a lower bound. This isn't the light of a transition within W's own d or f shells, which wasn't calculated. In our tests of an earlier version of this method in GaN, emission peaks were 0.15 to 0.9 eV too low, or 4 to 26% of its gap.", "Where W has a partly filled d or f shell, its levels are less sure, since r²SCAN misplaces such a shell.", "The chemical potentials rest on energies at 0 K in r²SCAN, by our DFT code, of the elements, the host and any competing phases, each relaxed within its symmetry and searched for lower magnetic states in small cells. Those phases were picked from lists of known and predicted crystals by earlier calculations and learned potentials' estimates, so one may have been missed. Unmeasured cells that seem to be only the host with a little of the guest weren't counted.", "The formation energy depends only on the difference between the two chemical potentials, and other pairs may give the same."], "on HSE06": ["Our DFT code then relaxed the perfect cell and nine of the defect's structures in HSE06, on the same lattice. The perfect cell's atoms hardly moved. The valence-band top is the perfect cell's highest level, moved by HSE06's step from its k-point to the true top, and the gap of 2.3 eV is HSE06's by our DFT code.", "At each structure's end our DFT code searched for a lower electronic state, with the net spin free. The atoms were held in that search, so it can miss a state that is lower only once they have moved. For the states that count it found none more than 0.03 eV lower.", "With r²SCAN, VASP also relaxed the states that are stable or nearly so in a larger supercell, of 128 atoms whose images lie 15.4 Å apart, and corrected them likewise. That changed their energies by +0.01 eV at +2, +0.03 eV at +1, +0.03 eV at 0, +0.02 eV at −1 and +0.11 eV at −2. HSE06 wasn't run in that cell, and its energies at those charges are given the same changes. Any other charge takes the change of the nearest one that was repeated.", "Counting from the valence-band top, the study from r²SCAN's energies, in the same gap, has (+1/0) at 1.03 eV; (0/−1) at 1.46 eV.", "At a charge of +1, with two unpaired electrons and 70% of the atoms' spin on one W, it has 4 P at 2.35 Å, where Ga had 4 P at 2.36 Å. At a charge of 0, with one unpaired electron and 69% of the atoms' spin on one W, it has 4 P at 2.34 Å, where Ga had 4 P at 2.36 Å. At a charge of −1, it has 4 P at 2.31 to 2.34 Å, where Ga had 4 P at 2.36 Å.", "The defect's own relaxation in HSE06 gained 0.01 eV at +3, 0.01 eV at +2, 0.01 eV at +1, 0.01 eV at 0, 0.01 eV at −1, 0.01 eV at −2 and 0.02 eV at −3.", "The atoms then move, by 1.3 amu^½ Å in mass-weighted distance, and give 0.09 eV to phonons, so the emission peaks at 1.14 eV. Of that relaxation, 0.04 eV is the correction for the cell's size, mostly for the ions' polarisation beyond it. The motion and its forces are only those within the cell. They relax too little within the cell for the phonons' energy to be told from noise, but by a classical estimate the band is 0.16 eV wide at half its height at 300 K. As it came, that energy is 29 meV, for a Huang–Rhys factor of 3.1, which is only for information. The two states' parabolas cross 3.6 eV up, which is the classical barrier to capture without light. Any error in HSE06's gap passes into these energies. This isn't the light of a transition within W's own d or f shells, which wasn't calculated. With so little relaxation the barrier can't be told from noise either. This hybrid's light, as it's calculated here, wasn't checked against measurement.", "Where W has a partly filled d or f shell, its levels are less sure, since its starting structures and spins come from semilocal functionals, and a hybrid too can misplace such a shell."], "on DD-RSH-CAM": ["Our DFT code then relaxed the perfect cell and nine of the defect's structures in DD-RSH-CAM, on the same lattice. The perfect cell's atoms hardly moved. The valence-band top is the perfect cell's highest level, moved by DD-RSH-CAM's step from its k-point to the true top, and the gap of 2.3 eV is DD-RSH-CAM's by our DFT code. DD-RSH-CAM's share of exact exchange falls from 100% at short range to 11% at long range, which is the inverse of the crystal's electronic permittivity, and is half way between at 0.4 Å.", "At each structure's end our DFT code searched for a lower electronic state, with the net spin free. The atoms were held in that search, so it can miss a state that is lower only once they have moved. For the states that count it found none more than 0.03 eV lower.", "With r²SCAN, VASP also relaxed the states that are stable or nearly so in a larger supercell, of 128 atoms whose images lie 15.4 Å apart, and corrected them likewise. That changed their energies by +0.01 eV at +2, +0.03 eV at +1, +0.03 eV at 0, +0.02 eV at −1 and +0.11 eV at −2. DD-RSH-CAM wasn't run in that cell, and its energies at those charges are given the same changes. Any other charge takes the change of the nearest one that was repeated.", "As the Fermi level rises through the gap, the defect's charge goes from +1 to 0, then −1. (+1/0) lies 1.13 eV above the valence-band top and 1.18 eV below the conduction-band bottom. (0/−1) lies 1.59 eV above the valence-band top and 0.72 eV below the conduction-band bottom.", "Counting from the valence-band top, the study from r²SCAN's energies, in HSE06's gap of 2.3 eV, has (+1/0) at 1.03 eV; (0/−1) at 1.46 eV.", "At a charge of +1, with two unpaired electrons and 73% of the atoms' spin on one W, it has 4 P at 2.36 Å, where Ga had 4 P at 2.36 Å. At a charge of 0, with one unpaired electron and 70% of the atoms' spin on one W, it has 4 P at 2.34 Å, where Ga had 4 P at 2.36 Å. At a charge of −1, it has 4 P at 2.30 to 2.34 Å, where Ga had 4 P at 2.36 Å.", "The defect's own relaxation in DD-RSH-CAM gained 0.01 eV at +3, 0.02 eV at +2, 0.01 eV at +1, 0.01 eV at 0, 0.01 eV at −1, 0.01 eV at −2 and 0.02 eV at −3.", "At a charge of +1 the defect can capture an electron from the conduction-band bottom, which frees 1.18 eV. The atoms then move, by 1.2 amu^½ Å in mass-weighted distance, and give 0.12 eV to phonons, so the emission peaks at 1.06 eV. Of that relaxation, 0.04 eV is the correction for the cell's size, mostly for the ions' polarisation beyond it. The motion and its forces are only those within the cell. They relax too little within the cell for the phonons' energy to be told from noise, but by a classical estimate the band is 0.18 eV wide at half its height at 300 K. As it came, that energy is 30 meV, for a Huang–Rhys factor of 3.8, which is only for information. The two states' parabolas cross 2.4 eV up, which is the classical barrier to capture without light. Any error in DD-RSH-CAM's gap passes into these energies. This isn't the light of a transition within W's own d or f shells, which wasn't calculated. With so little relaxation the barrier can't be told from noise either. This hybrid's light, as it's calculated here, wasn't checked against measurement.", "Where W has a partly filled d or f shell, its levels are less sure, since its starting structures and spins come from semilocal functionals, and a hybrid too can misplace such a shell."]}, "run_times": ["HSE06 single point, with a search for lower states, in our DFT code (54 atoms): 12 s on one H200.", "HSE06 relaxation, with a search for lower states, in our DFT code (54 atoms): 12 s on one H200.", "HSE06 band edges of the host in our DFT code (2 atoms): 6 s on 16 vCPUs (AMD EPYC).", "HSE06 relaxation, with a search for lower states, in our DFT code, 9 runs (54 atoms): 373 to 2,580 s each on 8 vCPUs (Intel Xeon).", "DD-RSH-CAM single point, with a search for lower states, in our DFT code (54 atoms): 23 s on one H200.", "DD-RSH-CAM relaxation, with a search for lower states, in our DFT code (54 atoms): 14 s on one H100.", "DD-RSH-CAM band edges of the host in our DFT code (2 atoms): 7 s on 16 vCPUs (AMD EPYC).", "DD-RSH-CAM relaxation, with a search for lower states, in our DFT code, 9 runs (54 atoms): 353 to 2,486 s each on 8 vCPUs (Intel Xeon).", "HSE06 single point, with a search for lower states, in our DFT code (54 atoms): 1,096 s on 8 vCPUs (Intel Xeon).", "DD-RSH-CAM single point, with a search for lower states, in our DFT code (54 atoms): 806 s on 8 vCPUs (Intel Xeon).", "HSE06 single point of a reference in our DFT code, 2 runs (1 to 4 atoms): 14 to 31 s each on 8 vCPUs (AMD EPYC).", "r²SCAN single point, with a search for lower states, in our DFT code, 4 runs (54 atoms): 28 to 251 s each on 8 vCPUs (AMD EPYC, Intel Xeon).", "r²SCAN single point of a reference in our DFT code, 2 runs (1 to 4 atoms): 6 to 7 s each on 8 vCPUs (AMD EPYC).", "G₀W₀ of the host in our DFT code (2 atoms): 6 s on 16 vCPUs (AMD EPYC).", "G₀W₀ of a doped supercell in our DFT code (54 atoms): 101 s on 16 vCPUs (Intel Xeon)."]}